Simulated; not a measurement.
{"formula": "Sc6Ir2Ga", "space_group": "Immm", "property": "electric field gradients and quadrupole couplings", "method": {"name": "r²SCAN", "program": "dft", "known_error": "These runs use's own PAW data, which differ from the ground state's."}, "notes": ["The gradients are for atoms at rest. Vzz is the tensor's principal value of largest size. A coupling is the size of eQVzz/h, for the isotope's tabulated quadrupole moment Q (Stone, IAEA, INDC(NDS)-0833, 2021). A site's number counts its element's sites in the structure's order.", "Spin–orbit coupling is left out, which can move the gradients at and beside Ir. In our tests it moved some heavy elements' by next to nothing, and Bi's in Bi₂Se₃ by over half."], "values": {"sites": {"Sc1": {"Vzz_1e21_V_per_m2": -1.28, "asymmetry": 0.0, "isotope": "45Sc", "quadrupole_coupling_size_MHz": 6.79, "highest_NQR_line_MHz": 1.45}, "Sc2": {"Vzz_1e21_V_per_m2": 3.55, "asymmetry": 0.54, "isotope": "45Sc", "quadrupole_coupling_size_MHz": 18.9, "highest_NQR_line_MHz": 3.92}, "Sc3": {"Vzz_1e21_V_per_m2": -5.0, "asymmetry": 0.07, "isotope": "45Sc", "quadrupole_coupling_size_MHz": 26.6, "highest_NQR_line_MHz": 5.69}, "Ir1": {"Vzz_1e21_V_per_m2": 43.3, "asymmetry": 0.39, "Vzz_axis": "along c", "isotope": "191Ir", "quadrupole_coupling_size_MHz": 854, "highest_NQR_line_MHz": 438}, "Ir2": {"Vzz_1e21_V_per_m2": 17.3, "asymmetry": 0.66, "Vzz_axis": "along b", "isotope": "191Ir", "quadrupole_coupling_size_MHz": 341, "highest_NQR_line_MHz": 182}, "Ga1": {"Vzz_1e21_V_per_m2": -1.96, "asymmetry": 0.55, "isotope": "69Ga", "quadrupole_coupling_size_MHz": 8.12, "highest_NQR_line_MHz": 4.26}, "Ga2": {"Vzz_1e21_V_per_m2": 3.17, "asymmetry": 0.38, "isotope": "69Ga", "quadrupole_coupling_size_MHz": 13.1, "highest_NQR_line_MHz": 6.7}}}, "structure": {"cell": {"a": 8.778, "b": 8.771, "c": 9.65}, "sites": [["Sc", "8l", 0, 0.2006, 0.1669], ["Sc", "8m", 0.2992, 0, 0.2401], ["Sc", "8n", 0.3191, 0.2822, 0], ["Ir", "4e", 0.1676, 0, 0], ["Ir", "4i", 0, 0, 0.3626], ["Ga", "2b", 0, 0.5, 0.5], ["Ga", "2d", 0.5, 0, 0.5]], "relaxed_in": "r²SCAN", "starting_structure": "a calculated one from the Alexandria database"}, "ground_state": {"method": "r²SCAN", "program": "dft", "energy_above_hull_meV_per_atom": 57, "magnetic_order": "none"}, "notes_on_the_results": {"notes": ["By Löwdin's projections in the DFT code, Ir1's d orbitals hold 8.14 electrons, and dxy + dx²−y² − (dxz + dyz)/2 − dz² is −0.06, with z along the axis of Vzz; Ir2's d orbitals hold 8.21 electrons, and dxy + dx²−y² − (dxz + dyz)/2 − dz² is −0.03, with z along the axis of Vzz. These counts move charge from anions to cations, so they compare only between sites with like neighbours, and to about 0.03 electron. A positive imbalance makes Vzz more positive, but uneven p orbitals, which aren't counted, often outweigh it.", "The gradient at Ir1 and Ir2 is less sure than the known error says.", "At Sc1, Sc2, Sc3, Ga1 and Ga2, a coarser mesh of k-points may change the gradient by up to a quarter, or by 0.04 × 10²¹ V/m² where it is small."]}, "run_times": {"this_property": ["r²SCAN single point with electric field gradients (18 atoms, 500 k-points): 3.7 min on 4 vCPUs (Intel Xeon).", "r²SCAN single point with electric field gradients on a coarser k-mesh as a check (18 atoms, 256 k-points): 73 s on 4 vCPUs (Intel Xeon).", "r²SCAN single point (18 atoms, 256 k-points): 15 s on 16 vCPUs (AMD EPYC).", "Together these used 24 vCPU-minutes."]}}